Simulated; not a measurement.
{"material": "amorphous Si₀.₈Ga₀.₂O₁.₃₈N₀.₃₅ on 4H-SiC", "family": "amorphous insulators on GaN and silicon carbide", "design": {"channel": "4H-SiC", "host": "Si", "guest": "Ga", "share": 0.2, "nitrogen": 0.2}, "what": "one periodic stack of amorphous Si₀.₈Ga₀.₂O₁.₃₈N₀.₃₅ and 4H-SiC(0001), with two interfaces", "formula": "Ga8C120H24N16O64Si152", "method": "Quenched from the melt with the learned potential PET-MAD, and partly relaxed in r²SCAN with the channel's inner planes held. The barriers use this stack's line-up, HSE06 edges for the channel, and dielectric-dependent PBE0 edges for the vibrating glass. The channel is two mirrored halves, whose backs are capped with hydrogen and face each other across a gap.", "check_against_measurements": {"summary": "Barriers for holes were compared with 18 photoemission values from three groups, mostly of simple oxides on GaN. A change of insulator within one group's values was 0.63 eV off, against 1.03 eV for predicting no change, but among the metal oxides alone it was hardly better than predicting no change. Barriers for electrons failed the same check (1.6 eV off, no better than no change), and oxynitrides, the interface's own dipole and the other properties are unchecked.", "properties": {"barrier for holes": {"bar": "missed, with an error in a change of 0.63 eV, where 0.5 was allowed and predicting no change gives 1.03", "least_change_taken_as_resolved": "0.65 eV"}}, "failed": {"barrier for electrons": "an error in a change of 1.63 eV, against a bar of 0.50 and 1.60 for predicting no change"}}, "known_limit": "Against 12 measured cases on GaN and SiC, ten of this method's conduction edges were within about 0.8 eV, as often high as low. MgO's was about 3 eV too low, and that of an oxide of Al and Ti 1.5 eV too high. So a change in the barrier for electrons between insulators was no better than predicting none.", "caveats": ["By our own rule, a cell is partly crystallised if its cations' strongest Bragg peak is over half a perfect crystal's. Glassy ones have 0.15 to 0.4 of it, and some lie between.", "The hybrid's gaps of these glasses can miss those of real films by about 2 eV either way. Silica's is 9.9 eV against a measured 8.9 (Afanas'ev and Stesmans, 2000), and MgO's barriers on GaN are 2.3 eV for holes and 0.1 for electrons, against a measured 1.2 and 2.8 (Supardan and colleagues, 2019)."], "against_photoemission": "This very pair wasn't compared. In the check's SiO₂ on 4H-SiC, the insulator's conduction edge over the channel's valence edge is 0.13 eV above one group's measured value, and the barrier for holes is 0.88 eV above one group's measured value. Nitrogen moves the valence edge, and this design may miss by another amount.", "quench_ps": 13.8, "partly_crystallised": false, "strongest_bragg_peak_of_the_cations": 0.187, "barriers_ev": {"electrons": 1.595, "holes": 2.054}, "r2scan_gap_at_one_k_point_ev": 2.298, "largest_force_left_ev_angstrom": 0.089, "structure_from_learned_potential": {"lattice_angstrom": [[9.228, 5.328, 0.0], [-9.228, 5.328, 0.0], [0.0, 0.0, 46.353]], "sites_fractional": [["Si", 0.0074, 0.5102, 0.5925], ["Si", 0.1626, 0.8453, 0.5914], ["Si", 0.9953, 0.9992, 0.591], ["Si", 0.1616, 0.3319, 0.5923], ["Si", 0.3335, 0.6715, 0.5896], ["Si", 0.3363, 0.1754, 0.594], ["Si", 0.5005, 0.5062, 0.5914], ["Si", 0.666, 0.8363, 0.5895], ["Si", 0.5013, 0.0073, 0.591], ["Si", 0.6696, 0.3356, 0.5907], ["Si", 0.8317, 0.6685, 0.5903], ["Si", 0.8304, 0.1704, 0.5893], ["C", 0.1695, 0.6773, 0.5784], ["C", 0.3338, 0.0075, 0.5789], ["C", 0.1668, 0.1683, 0.579], ["C", 0.3298, 0.5013, 0.5786], ["C", 0.4985, 0.8376, 0.5775], ["C", 0.5011, 0.3389, 0.5786], ["C", 0.6655, 0.6699, 0.5765], ["C", 0.8321, 0.0031, 0.5769], ["C", 0.6652, 0.1695, 0.576], ["C", 0.8378, 0.5031, 0.5778], ["C", 0.9965, 0.8358, 0.5767], ["C", 0.0012, 0.3396, 0.5782], ["Si", 0.167, 0.6687, 0.537], ["Si", 0.3334, 0.002, 0.5374], ["Si", 0.1672, 0.167, 0.5376], ["Si", 0.3325, 0.4997, 0.5371], ["Si", 0.4995, 0.8341, 0.5365], ["Si", 0.4999, 0.3341, 0.5374], ["Si", 0.6666, 0.6669, 0.5365], ["Si", 0.8332, 0.0001, 0.5365], ["Si", 0.6663, 0.1672, 0.5362], ["Si", 0.8343, 0.5001, 0.5371], ["Si", 0.9992, 0.8337, 0.5366], ["Si", 0.0003, 0.3348, 0.5371], ["C", 0.1667, 0.5, 0.5234], ["C", 0.3333, 0.8333, 0.5234], ["C", 0.1667, 1.0, 0.5234], ["C", 0.3333, 0.3333, 0.5234], ["C", 0.5, 0.6667, 0.5234], ["C", 0.5, 0.1667, 0.5234], ["C", 0.6667, 0.5, 0.5234], ["C", 0.8333, 0.8333, 0.5234], ["C", 0.6667, 1.0, 0.5234], ["C", 0.8333, 0.3333, 0.5234], ["C", 0.0, 0.6667, 0.5234], ["C", 0.0, 0.1667, 0.5234], ["Si", 0.1667, 0.5, 0.4826], ["Si", 0.3333, 0.8333, 0.4826], ["Si", 0.1667, 1.0, 0.4826], ["Si", 0.3333, 0.3333, 0.4826], ["Si", 0.5, 0.6667, 0.4826], ["Si", 0.5, 0.1667, 0.4826], ["Si", 0.6667, 0.5, 0.4826], ["Si", 0.8333, 0.8333, 0.4826], ["Si", 0.6667, 1.0, 0.4826], ["Si", 0.8333, 0.3333, 0.4826], ["Si", 0.0, 0.6667, 0.4826], ["Si", 0.0, 0.1667, 0.4826], ["C", 0.1667, 0.6667, 0.469], ["C", 0.3333, 0.0, 0.469], ["C", 0.1667, 0.1667, 0.469], ["C", 0.3333, 0.5, 0.469], ["C", 0.5, 0.8333, 0.469], ["C", 0.5, 0.3333, 0.469], ["C", 0.6667, 0.6667, 0.469], ["C", 0.8333, 0.0, 0.469], ["C", 0.6667, 0.1667, 0.469], ["C", 0.8333, 0.5, 0.469], ["C", 0.0, 0.8333, 0.469], ["C", 0.0, 0.3333, 0.469], ["Si", 0.1667, 0.6667, 0.4282], ["Si", 0.3333, 0.0, 0.4282], ["Si", 0.1667, 0.1667, 0.4282], ["Si", 0.3333, 0.5, 0.4282], ["Si", 0.5, 0.8333, 0.4282], ["Si", 0.5, 0.3333, 0.4282], ["Si", 0.6667, 0.6667, 0.4282], ["Si", 0.8333, 0.0, 0.4282], ["Si", 0.6667, 0.1667, 0.4282], ["Si", 0.8333, 0.5, 0.4282], ["Si", 0.0, 0.8333, 0.4282], ["Si", 0.0, 0.3333, 0.4282], ["C", 1.0, 0.5, 0.4148], ["C", 0.1667, 0.8333, 0.4148], ["C", 0.0, 0.0, 0.4148], ["C", 0.1667, 0.3333, 0.4148], ["C", 0.3333, 0.6667, 0.4148], ["C", 0.3333, 0.1667, 0.4148], ["C", 0.5, 0.5, 0.4148], ["C", 0.6667, 0.8333, 0.4148], ["C", 0.5, 1.0, 0.4148], ["C", 0.6667, 0.3333, 0.4148], ["C", 0.8333, 0.6667, 0.4148], ["C", 0.8333, 0.1667, 0.4148], ["Si", 1.0, 0.5, 0.3739], ["Si", 0.1667, 0.8333, 0.3739], ["Si", 0.0, 0.0, 0.3739], ["Si", 0.1667, 0.3333, 0.3739], ["Si", 0.3333, 0.6667, 0.3739], ["Si", 0.3333, 0.1667, 0.3739], ["Si", 0.5, 0.5, 0.3739], ["Si", 0.6667, 0.8333, 0.3739], ["Si", 0.5, 1.0, 0.3739], ["Si", 0.6667, 0.3333, 0.3739], ["Si", 0.8333, 0.6667, 0.3739], ["Si", 0.8333, 0.1667, 0.3739], ["C", 0.1667, 0.6667, 0.3603], ["C", 0.3333, 0.0, 0.3603], ["C", 0.1667, 0.1667, 0.3603], ["C", 0.3333, 0.5, 0.3603], ["C", 0.5, 0.8333, 0.3603], ["C", 0.5, 0.3333, 0.3603], ["C", 0.6667, 0.6667, 0.3603], ["C", 0.8333, 0.0, 0.3603], ["C", 0.6667, 0.1667, 0.3603], ["C", 0.8333, 0.5, 0.3603], ["C", 0.0, 0.8333, 0.3603], ["C", 0.0, 0.3333, 0.3603], ["H", 0.1667, 0.6667, 0.3372], ["H", 0.3333, 0.0, 0.3372], ["H", 0.1667, 0.1667, 0.3372], ["H", 0.3333, 0.5, 0.3372], ["H", 0.5, 0.8333, 0.3372], ["H", 0.5, 0.3333, 0.3372], ["H", 0.6667, 0.6667, 0.3372], ["H", 0.8333, 0.0, 0.3372], ["H", 0.6667, 0.1667, 0.3372], ["H", 0.8333, 0.5, 0.3372], ["H", 0.0, 0.8333, 0.3372], ["H", 0.0, 0.3333, 0.3372], ["Si", 0.9966, 0.4944, 0.0019], ["Si", 0.1619, 0.8292, 0.998], ["Si", 0.0029, 0.9995, 0.0016], ["Si", 0.1636, 0.3353, 0.9996], ["Si", 0.3317, 0.6754, 0.9977], ["Si", 0.3397, 0.1613, 0.9969], ["Si", 0.5015, 0.5013, 0.9991], ["Si", 0.6687, 0.8307, 0.0003], ["Si", 0.5049, 0.0022, 0.0014], ["Si", 0.6702, 0.3376, 0.0001], ["Si", 0.833, 0.6654, 0.0008], ["Si", 0.835, 0.1618, 0.0022], ["C", 0.1639, 0.6658, 0.0128], ["C", 0.3323, 0.9957, 0.013], ["C", 0.1729, 0.1689, 0.0116], ["C", 0.3344, 0.5045, 0.0106], ["C", 0.5019, 0.8332, 0.0131], ["C", 0.4991, 0.3317, 0.0121], ["C", 0.6658, 0.6641, 0.014], ["C", 0.8345, 0.9957, 0.0147], ["C", 0.6701, 0.1705, 0.0139], ["C", 0.8338, 0.5007, 0.0145], ["C", 0.9999, 0.8318, 0.0135], ["C", 0.9997, 0.3307, 0.0157], ["Si", 0.1667, 0.6672, 0.054], ["Si", 0.3326, 0.9992, 0.0539], ["Si", 0.1686, 0.1675, 0.0536], ["Si", 0.3337, 0.5014, 0.0533], ["Si", 0.4999, 0.8328, 0.0541], ["Si", 0.4991, 0.3325, 0.0537], ["Si", 0.6663, 0.6661, 0.0545], ["Si", 0.8336, 0.9991, 0.0549], ["Si", 0.6673, 0.168, 0.0546], ["Si", 0.8332, 0.4999, 0.0549], ["Si", 0.0001, 0.8328, 0.0544], ["Si", 0.0, 0.3328, 0.0553], ["C", 0.1667, 0.5, 0.0678], ["C", 0.3333, 0.8333, 0.0678], ["C", 0.1667, 1.0, 0.0678], ["C", 0.3333, 0.3333, 0.0678], ["C", 0.5, 0.6667, 0.0678], ["C", 0.5, 0.1667, 0.0678], ["C", 0.6667, 0.5, 0.0678], ["C", 0.8333, 0.8333, 0.0678], ["C", 0.6667, 1.0, 0.0678], ["C", 0.8333, 0.3333, 0.0678], ["C", 0.0, 0.6667, 0.0678], ["C", 0.0, 0.1667, 0.0678], ["Si", 0.1667, 0.5, 0.1086], ["Si", 0.3333, 0.8333, 0.1086], ["Si", 0.1667, 1.0, 0.1086], ["Si", 0.3333, 0.3333, 0.1086], ["Si", 0.5, 0.6667, 0.1086], ["Si", 0.5, 0.1667, 0.1086], ["Si", 0.6667, 0.5, 0.1086], ["Si", 0.8333, 0.8333, 0.1086], ["Si", 0.6667, 1.0, 0.1086], ["Si", 0.8333, 0.3333, 0.1086], ["Si", 0.0, 0.6667, 0.1086], ["Si", 0.0, 0.1667, 0.1086], ["C", 0.1667, 0.6667, 0.1222], ["C", 0.3333, 0.0, 0.1222], ["C", 0.1667, 0.1667, 0.1222], ["C", 0.3333, 0.5, 0.1222], ["C", 0.5, 0.8333, 0.1222], ["C", 0.5, 0.3333, 0.1222], ["C", 0.6667, 0.6667, 0.1222], ["C", 0.8333, 0.0, 0.1222], ["C", 0.6667, 0.1667, 0.1222], ["C", 0.8333, 0.5, 0.1222], ["C", 0.0, 0.8333, 0.1222], ["C", 0.0, 0.3333, 0.1222], ["Si", 0.1667, 0.6667, 0.163], ["Si", 0.3333, 0.0, 0.163], ["Si", 0.1667, 0.1667, 0.163], ["Si", 0.3333, 0.5, 0.163], ["Si", 0.5, 0.8333, 0.163], ["Si", 0.5, 0.3333, 0.163], ["Si", 0.6667, 0.6667, 0.163], ["Si", 0.8333, 0.0, 0.163], ["Si", 0.6667, 0.1667, 0.163], ["Si", 0.8333, 0.5, 0.163], ["Si", 0.0, 0.8333, 0.163], ["Si", 0.0, 0.3333, 0.163], ["C", 1.0, 0.5, 0.1764], ["C", 0.1667, 0.8333, 0.1764], ["C", 0.0, 0.0, 0.1764], ["C", 0.1667, 0.3333, 0.1764], ["C", 0.3333, 0.6667, 0.1764], ["C", 0.3333, 0.1667, 0.1764], ["C", 0.5, 0.5, 0.1764], ["C", 0.6667, 0.8333, 0.1764], ["C", 0.5, 1.0, 0.1764], ["C", 0.6667, 0.3333, 0.1764], ["C", 0.8333, 0.6667, 0.1764], ["C", 0.8333, 0.1667, 0.1764], ["Si", 1.0, 0.5, 0.2173], ["Si", 0.1667, 0.8333, 0.2173], ["Si", 0.0, 0.0, 0.2173], ["Si", 0.1667, 0.3333, 0.2173], ["Si", 0.3333, 0.6667, 0.2173], ["Si", 0.3333, 0.1667, 0.2173], ["Si", 0.5, 0.5, 0.2173], ["Si", 0.6667, 0.8333, 0.2173], ["Si", 0.5, 1.0, 0.2173], ["Si", 0.6667, 0.3333, 0.2173], ["Si", 0.8333, 0.6667, 0.2173], ["Si", 0.8333, 0.1667, 0.2173], ["C", 0.1667, 0.6667, 0.2309], ["C", 0.3333, 0.0, 0.2309], ["C", 0.1667, 0.1667, 0.2309], ["C", 0.3333, 0.5, 0.2309], ["C", 0.5, 0.8333, 0.2309], ["C", 0.5, 0.3333, 0.2309], ["C", 0.6667, 0.6667, 0.2309], ["C", 0.8333, 0.0, 0.2309], ["C", 0.6667, 0.1667, 0.2309], ["C", 0.8333, 0.5, 0.2309], ["C", 0.0, 0.8333, 0.2309], ["C", 0.0, 0.3333, 0.2309], ["H", 0.1667, 0.6667, 0.254], ["H", 0.3333, 0.0, 0.254], ["H", 0.1667, 0.1667, 0.254], ["H", 0.3333, 0.5, 0.254], ["H", 0.5, 0.8333, 0.254], ["H", 0.5, 0.3333, 0.254], ["H", 0.6667, 0.6667, 0.254], ["H", 0.8333, 0.0, 0.254], ["H", 0.6667, 0.1667, 0.254], ["H", 0.8333, 0.5, 0.254], ["H", 0.0, 0.8333, 0.254], ["H", 0.0, 0.3333, 0.254], ["O", 0.1561, 0.6301, 0.9165], ["Si", 0.4588, 0.0712, 0.9409], ["O", 0.4377, 0.8994, 0.7649], ["O", 0.0079, 0.1736, 0.6791], ["N", 0.5078, 0.5245, 0.6287], ["O", 0.9753, 0.7617, 0.6756], ["O", 0.3471, 0.642, 0.7956], ["O", 0.6826, 0.832, 0.9653], ["O", 0.7977, 0.4023, 0.8908], ["O", 0.5342, 0.3711, 0.7904], ["O", 0.6194, 0.8583, 0.8033], ["N", 0.6626, 0.53, 0.9142], ["Si", 0.1756, 0.5452, 0.7151], ["Si", 0.9809, 0.324, 0.9532], ["Si", 0.1578, 0.1903, 0.8984], ["N", 0.2529, 0.5166, 0.854], ["O", 0.5722, 0.3735, 0.864], ["O", 0.8345, 0.7897, 0.8244], ["Ga", 0.1719, 0.3544, 0.6663], ["Si", 0.2089, 0.2957, 0.752], ["O", 0.5273, 0.5642, 0.7163], ["Si", 0.4228, 0.0328, 0.7861], ["N", 0.6711, 0.3255, 0.6276], ["Si", 0.4477, 0.8098, 0.7977], ["O", 0.5238, 0.0199, 0.9667], ["O", 0.1267, 0.0449, 0.9174], ["Si", 0.8461, 0.0489, 0.8802], ["Si", 0.3591, 0.2677, 0.7967], ["Ga", 0.6699, 0.4932, 0.6412], ["N", 0.2419, 0.3264, 0.7878], ["Si", 0.5999, 0.7269, 0.704], ["O", 0.588, 0.1608, 0.7826], ["Si", 0.4389, 0.8654, 0.7293], ["O", 0.2842, 0.7217, 0.7226], ["O", 0.3443, 0.6665, 0.6284], ["O", 0.0384, 0.4355, 0.8015], ["O", 0.0101, 0.4841, 0.7259], ["O", 0.9798, 0.4654, 0.9671], ["O", 0.7021, 0.5313, 0.6784], ["Si", 0.8482, 0.4572, 0.7337], ["O", 0.4911, 0.2185, 0.6805], ["N", 0.1967, 0.0285, 0.6769], ["N", 0.3128, 0.3181, 0.682], ["N", 0.4172, 0.6497, 0.9001], ["Ga", 0.8201, 0.9902, 0.9467], ["O", 0.6804, 0.1459, 0.6739], ["O", 0.3547, 0.9206, 0.9231], ["O", 0.0217, 0.1328, 0.8761], ["N", 0.1797, 0.5227, 0.678], ["O", 0.4852, 0.0237, 0.7159], ["Si", 0.7616, 0.2523, 0.9053], ["Ga", 0.2143, 0.4655, 0.814], ["O", 0.6405, 0.8221, 0.6248], ["Si", 0.2424, 0.7609, 0.939], ["O", 0.7714, 0.7863, 0.7007], ["O", 0.8392, 0.6309, 0.8643], ["Si", 0.7178, 0.488, 0.8815], ["Si", 0.7017, 0.8256, 0.8306], ["O", 0.5173, 0.7137, 0.6736], ["O", 0.1463, 0.8708, 0.6256], ["O", 0.7804, 0.9665, 0.8503], ["Si", 0.1891, 0.6277, 0.6505], ["Si", 0.1297, 0.8632, 0.6607], ["O", 0.0154, 0.9957, 0.9654], ["Si", 0.3422, 0.1886, 0.6652], ["O", 0.8167, 0.6465, 0.9653], ["Si", 0.3014, 0.9015, 0.8468], ["N", 0.8139, 0.1644, 0.6259], ["Si", 0.4112, 0.231, 0.8604], ["Ga", 0.932, 0.1122, 0.6436], ["O", 0.6704, 0.3639, 0.9644], ["Si", 0.5118, 0.6773, 0.64], ["Si", 0.6768, 0.509, 0.9505], ["O", 0.3426, 0.2482, 0.831], ["O", 0.7637, 0.1421, 0.8822], ["Si", 0.9439, 0.7314, 0.8377], ["N", 0.3384, 0.1273, 0.9585], ["O", 0.5202, 0.0294, 0.6263], ["O", 0.8231, 0.6563, 0.6247], ["O", 0.7124, 0.3098, 0.7187], ["N", 0.8523, 0.1583, 0.9658], ["O", 0.1374, 0.3442, 0.9649], ["N", 0.1486, 0.8311, 0.9598], ["Si", 0.3771, 0.4151, 0.714], ["O", 0.3225, 0.7069, 0.9631], ["O", 0.5689, 0.8315, 0.7243], ["Si", 0.594, 0.1772, 0.6991], ["O", 0.5585, 0.7039, 0.8481], ["O", 0.3875, 0.0671, 0.86], ["O", 0.599, 0.1782, 0.9205], ["O", 0.0819, 0.1412, 0.7384], ["O", 0.7621, 0.3718, 0.8193], ["O", 0.0548, 0.5447, 0.6277], ["Si", 0.1589, 0.9963, 0.9484], ["Si", 0.9166, 0.478, 0.8015], ["N", 0.8162, 0.4371, 0.7694], ["O", 0.3442, 0.1895, 0.6298], ["O", 0.9784, 0.992, 0.626], ["O", 0.138, 0.3121, 0.6276], ["O", 0.9682, 0.6418, 0.8124], ["N", 0.2381, 0.4379, 0.7287], ["O", 0.1201, 0.8415, 0.8472], ["O", 0.2213, 0.7776, 0.6653], ["O", 0.1735, 0.3346, 0.9128], ["O", 0.528, 0.5093, 0.9628], ["Ga", 0.2061, 0.5057, 0.8962], ["O", 0.3609, 0.2994, 0.7387], ["Si", 0.4048, 0.6742, 0.8634], ["Si", 0.8284, 0.6701, 0.6939], ["Si", 0.6694, 0.1719, 0.6396], ["O", 0.8569, 0.6074, 0.7234], ["O", 0.3178, 0.2423, 0.8861], ["O", 0.3632, 0.8057, 0.8623], ["Si", 0.6644, 0.3336, 0.7897], ["Ga", 0.5296, 0.5886, 0.9125], ["N", 0.3786, 0.9125, 0.8132], ["Ga", 0.1128, 0.1083, 0.7015], ["O", 0.8067, 0.9496, 0.909], ["O", 0.9191, 0.311, 0.9211], ["O", 0.3198, 0.1033, 0.7836]]}, "structure_after_r2scan": {"lattice_angstrom": [[9.228, 5.328, 0.0], [-9.228, 5.328, 0.0], [0.0, 0.0, 46.353]], "sites_fractional": [["Si", 0.0078, 0.5074, 0.5926], ["Si", 0.1623, 0.8412, 0.5916], ["Si", 0.9959, 0.9969, 0.591], ["Si", 0.1618, 0.3294, 0.5921], ["Si", 0.3339, 0.6689, 0.5898], ["Si", 0.336, 0.1715, 0.594], ["Si", 0.5008, 0.5034, 0.5916], ["Si", 0.666, 0.8338, 0.5896], ["Si", 0.5014, 0.0046, 0.5911], ["Si", 0.6697, 0.3328, 0.591], ["Si", 0.832, 0.6664, 0.5907], ["Si", 0.8304, 0.1681, 0.5894], ["C", 0.17, 0.6747, 0.5785], ["C", 0.3335, 0.0042, 0.5791], ["C", 0.1674, 0.1662, 0.5789], ["C", 0.3302, 0.4993, 0.5787], ["C", 0.4986, 0.8355, 0.5776], ["C", 0.501, 0.3361, 0.5788], ["C", 0.666, 0.6679, 0.5766], ["C", 0.8322, 0.0009, 0.577], ["C", 0.6652, 0.1673, 0.576], ["C", 0.8379, 0.501, 0.578], ["C", 0.9969, 0.8334, 0.5769], ["C", 0.0011, 0.3372, 0.5781], ["Si", 0.1672, 0.6683, 0.5371], ["Si", 0.3333, 0.0013, 0.5376], ["Si", 0.1673, 0.1665, 0.5376], ["Si", 0.3326, 0.4993, 0.5372], ["Si", 0.4994, 0.8338, 0.5367], ["Si", 0.4999, 0.3337, 0.5375], ["Si", 0.6668, 0.6667, 0.5366], ["Si", 0.8331, 0.9996, 0.5366], ["Si", 0.6663, 0.1669, 0.5363], ["Si", 0.8346, 0.4998, 0.5373], ["Si", 0.9991, 0.8333, 0.5367], ["Si", 0.0001, 0.3344, 0.5371], ["C", 0.1667, 0.5, 0.5234], ["C", 0.3333, 0.8333, 0.5234], ["C", 0.1667, 1.0, 0.5234], ["C", 0.3333, 0.3333, 0.5234], ["C", 0.5, 0.6667, 0.5234], ["C", 0.5, 0.1667, 0.5234], ["C", 0.6667, 0.5, 0.5234], ["C", 0.8333, 0.8333, 0.5234], ["C", 0.6667, 1.0, 0.5234], ["C", 0.8333, 0.3333, 0.5234], ["C", 0.0, 0.6667, 0.5234], ["C", 0.0, 0.1667, 0.5234], ["Si", 0.1667, 0.5, 0.4826], ["Si", 0.3333, 0.8333, 0.4826], ["Si", 0.1667, 1.0, 0.4826], ["Si", 0.3333, 0.3333, 0.4826], ["Si", 0.5, 0.6667, 0.4826], ["Si", 0.5, 0.1667, 0.4826], ["Si", 0.6667, 0.5, 0.4826], ["Si", 0.8333, 0.8333, 0.4826], ["Si", 0.6667, 1.0, 0.4826], ["Si", 0.8333, 0.3333, 0.4826], ["Si", 0.0, 0.6667, 0.4826], ["Si", 0.0, 0.1667, 0.4826], ["C", 0.1667, 0.6667, 0.469], ["C", 0.3333, 0.0, 0.469], ["C", 0.1667, 0.1667, 0.469], ["C", 0.3333, 0.5, 0.469], ["C", 0.5, 0.8333, 0.469], ["C", 0.5, 0.3333, 0.469], ["C", 0.6667, 0.6667, 0.469], ["C", 0.8333, 0.0, 0.469], ["C", 0.6667, 0.1667, 0.469], ["C", 0.8333, 0.5, 0.469], ["C", 0.0, 0.8333, 0.469], ["C", 0.0, 0.3333, 0.469], ["Si", 0.1667, 0.6667, 0.4282], ["Si", 0.3333, 0.0, 0.4282], ["Si", 0.1667, 0.1667, 0.4282], ["Si", 0.3333, 0.5, 0.4282], ["Si", 0.5, 0.8333, 0.4282], ["Si", 0.5, 0.3333, 0.4282], ["Si", 0.6667, 0.6667, 0.4282], ["Si", 0.8333, 0.0, 0.4282], ["Si", 0.6667, 0.1667, 0.4282], ["Si", 0.8333, 0.5, 0.4282], ["Si", 0.0, 0.8333, 0.4282], ["Si", 0.0, 0.3333, 0.4282], ["C", 1.0, 0.5, 0.4148], ["C", 0.1667, 0.8333, 0.4148], ["C", 0.0, 0.0, 0.4148], ["C", 0.1667, 0.3333, 0.4148], ["C", 0.3333, 0.6667, 0.4148], ["C", 0.3333, 0.1667, 0.4148], ["C", 0.5, 0.5, 0.4148], ["C", 0.6667, 0.8333, 0.4148], ["C", 0.5, 1.0, 0.4148], ["C", 0.6667, 0.3333, 0.4148], ["C", 0.8333, 0.6667, 0.4148], ["C", 0.8333, 0.1667, 0.4148], ["Si", 1.0, 0.5, 0.3739], ["Si", 0.1667, 0.8333, 0.3739], ["Si", 0.0, 0.0, 0.3739], ["Si", 0.1667, 0.3333, 0.3739], ["Si", 0.3333, 0.6667, 0.3739], ["Si", 0.3333, 0.1667, 0.3739], ["Si", 0.5, 0.5, 0.3739], ["Si", 0.6667, 0.8333, 0.3739], ["Si", 0.5, 1.0, 0.3739], ["Si", 0.6667, 0.3333, 0.3739], ["Si", 0.8333, 0.6667, 0.3739], ["Si", 0.8333, 0.1667, 0.3739], ["C", 0.1667, 0.6667, 0.3603], ["C", 0.3333, 0.0, 0.3603], ["C", 0.1667, 0.1667, 0.3603], ["C", 0.3333, 0.5, 0.3603], ["C", 0.5, 0.8333, 0.3603], ["C", 0.5, 0.3333, 0.3603], ["C", 0.6667, 0.6667, 0.3603], ["C", 0.8333, 0.0, 0.3603], ["C", 0.6667, 0.1667, 0.3603], ["C", 0.8333, 0.5, 0.3603], ["C", 0.0, 0.8333, 0.3603], ["C", 0.0, 0.3333, 0.3603], ["H", 0.1667, 0.6667, 0.3372], ["H", 0.3333, 0.0, 0.3372], ["H", 0.1667, 0.1667, 0.3372], ["H", 0.3333, 0.5, 0.3372], ["H", 0.5, 0.8333, 0.3372], ["H", 0.5, 0.3333, 0.3372], ["H", 0.6667, 0.6667, 0.3372], ["H", 0.8333, 0.0, 0.3372], ["H", 0.6667, 0.1667, 0.3372], ["H", 0.8333, 0.5, 0.3372], ["H", 0.0, 0.8333, 0.3372], ["H", 0.0, 0.3333, 0.3372], ["Si", 0.9951, 0.4921, 0.0019], ["Si", 0.1606, 0.8258, 0.9982], ["Si", 0.0019, 0.9977, 0.0014], ["Si", 0.1628, 0.3342, 0.9996], ["Si", 0.3306, 0.6726, 0.9981], ["Si", 0.3377, 0.1585, 0.9967], ["Si", 0.5008, 0.4994, 0.9989], ["Si", 0.667, 0.8291, 0.0005], ["Si", 0.5035, 0.9999, 0.0015], ["Si", 0.6692, 0.3352, 0.0003], ["Si", 0.8315, 0.6631, 0.0006], ["Si", 0.8342, 0.1599, 0.002], ["C", 0.1625, 0.6628, 0.0131], ["C", 0.3314, 0.9938, 0.0131], ["C", 0.1715, 0.1677, 0.0115], ["C", 0.3341, 0.5026, 0.0107], ["C", 0.5005, 0.8315, 0.0133], ["C", 0.4978, 0.3298, 0.0121], ["C", 0.6648, 0.6625, 0.0139], ["C", 0.8338, 0.9941, 0.0147], ["C", 0.6691, 0.1684, 0.0139], ["C", 0.8331, 0.4991, 0.0146], ["C", 0.9987, 0.8299, 0.0135], ["C", 0.9989, 0.3292, 0.0157], ["Si", 0.1661, 0.6666, 0.054], ["Si", 0.3324, 0.9987, 0.0538], ["Si", 0.1684, 0.1673, 0.0535], ["Si", 0.3338, 0.501, 0.0533], ["Si", 0.4996, 0.8325, 0.0541], ["Si", 0.4988, 0.332, 0.0536], ["Si", 0.6661, 0.6658, 0.0544], ["Si", 0.8335, 0.9987, 0.0548], ["Si", 0.6674, 0.1678, 0.0545], ["Si", 0.8331, 0.4997, 0.0548], ["Si", 0.9997, 0.8322, 0.0543], ["Si", 0.9997, 0.3325, 0.0552], ["C", 0.1667, 0.5, 0.0678], ["C", 0.3333, 0.8333, 0.0678], ["C", 0.1667, 1.0, 0.0678], ["C", 0.3333, 0.3333, 0.0678], ["C", 0.5, 0.6667, 0.0678], ["C", 0.5, 0.1667, 0.0678], ["C", 0.6667, 0.5, 0.0678], ["C", 0.8333, 0.8333, 0.0678], ["C", 0.6667, 1.0, 0.0678], ["C", 0.8333, 0.3333, 0.0678], ["C", 0.0, 0.6667, 0.0678], ["C", 0.0, 0.1667, 0.0678], ["Si", 0.1667, 0.5, 0.1086], ["Si", 0.3333, 0.8333, 0.1086], ["Si", 0.1667, 1.0, 0.1086], ["Si", 0.3333, 0.3333, 0.1086], ["Si", 0.5, 0.6667, 0.1086], ["Si", 0.5, 0.1667, 0.1086], ["Si", 0.6667, 0.5, 0.1086], ["Si", 0.8333, 0.8333, 0.1086], ["Si", 0.6667, 1.0, 0.1086], ["Si", 0.8333, 0.3333, 0.1086], ["Si", 0.0, 0.6667, 0.1086], ["Si", 0.0, 0.1667, 0.1086], ["C", 0.1667, 0.6667, 0.1222], ["C", 0.3333, 0.0, 0.1222], ["C", 0.1667, 0.1667, 0.1222], ["C", 0.3333, 0.5, 0.1222], ["C", 0.5, 0.8333, 0.1222], ["C", 0.5, 0.3333, 0.1222], ["C", 0.6667, 0.6667, 0.1222], ["C", 0.8333, 0.0, 0.1222], ["C", 0.6667, 0.1667, 0.1222], ["C", 0.8333, 0.5, 0.1222], ["C", 0.0, 0.8333, 0.1222], ["C", 0.0, 0.3333, 0.1222], ["Si", 0.1667, 0.6667, 0.163], ["Si", 0.3333, 0.0, 0.163], ["Si", 0.1667, 0.1667, 0.163], ["Si", 0.3333, 0.5, 0.163], ["Si", 0.5, 0.8333, 0.163], ["Si", 0.5, 0.3333, 0.163], ["Si", 0.6667, 0.6667, 0.163], ["Si", 0.8333, 0.0, 0.163], ["Si", 0.6667, 0.1667, 0.163], ["Si", 0.8333, 0.5, 0.163], ["Si", 0.0, 0.8333, 0.163], ["Si", 0.0, 0.3333, 0.163], ["C", 1.0, 0.5, 0.1764], ["C", 0.1667, 0.8333, 0.1764], ["C", 0.0, 0.0, 0.1764], ["C", 0.1667, 0.3333, 0.1764], ["C", 0.3333, 0.6667, 0.1764], ["C", 0.3333, 0.1667, 0.1764], ["C", 0.5, 0.5, 0.1764], ["C", 0.6667, 0.8333, 0.1764], ["C", 0.5, 1.0, 0.1764], ["C", 0.6667, 0.3333, 0.1764], ["C", 0.8333, 0.6667, 0.1764], ["C", 0.8333, 0.1667, 0.1764], ["Si", 1.0, 0.5, 0.2173], ["Si", 0.1667, 0.8333, 0.2173], ["Si", 0.0, 0.0, 0.2173], ["Si", 0.1667, 0.3333, 0.2173], ["Si", 0.3333, 0.6667, 0.2173], ["Si", 0.3333, 0.1667, 0.2173], ["Si", 0.5, 0.5, 0.2173], ["Si", 0.6667, 0.8333, 0.2173], ["Si", 0.5, 1.0, 0.2173], ["Si", 0.6667, 0.3333, 0.2173], ["Si", 0.8333, 0.6667, 0.2173], ["Si", 0.8333, 0.1667, 0.2173], ["C", 0.1667, 0.6667, 0.2309], ["C", 0.3333, 0.0, 0.2309], ["C", 0.1667, 0.1667, 0.2309], ["C", 0.3333, 0.5, 0.2309], ["C", 0.5, 0.8333, 0.2309], ["C", 0.5, 0.3333, 0.2309], ["C", 0.6667, 0.6667, 0.2309], ["C", 0.8333, 0.0, 0.2309], ["C", 0.6667, 0.1667, 0.2309], ["C", 0.8333, 0.5, 0.2309], ["C", 0.0, 0.8333, 0.2309], ["C", 0.0, 0.3333, 0.2309], ["H", 0.1667, 0.6667, 0.254], ["H", 0.3333, 0.0, 0.254], ["H", 0.1667, 0.1667, 0.254], ["H", 0.3333, 0.5, 0.254], ["H", 0.5, 0.8333, 0.254], ["H", 0.5, 0.3333, 0.254], ["H", 0.6667, 0.6667, 0.254], ["H", 0.8333, 0.0, 0.254], ["H", 0.6667, 0.1667, 0.254], ["H", 0.8333, 0.5, 0.254], ["H", 0.0, 0.8333, 0.254], ["H", 0.0, 0.3333, 0.254], ["O", 0.1527, 0.6194, 0.9173], ["Si", 0.4555, 0.064, 0.9408], ["O", 0.4318, 0.8823, 0.7654], ["O", 0.0097, 0.1676, 0.6787], ["N", 0.508, 0.52, 0.629], ["O", 0.9761, 0.7488, 0.6765], ["O", 0.3371, 0.6245, 0.7963], ["O", 0.6792, 0.8299, 0.9656], ["O", 0.7915, 0.3882, 0.8888], ["O", 0.5279, 0.3529, 0.7906], ["O", 0.6097, 0.8392, 0.804], ["N", 0.6559, 0.5149, 0.9142], ["Si", 0.1741, 0.5325, 0.7152], ["Si", 0.9802, 0.3219, 0.9529], ["Si", 0.1493, 0.1733, 0.8978], ["N", 0.2461, 0.4961, 0.8549], ["O", 0.5628, 0.3566, 0.864], ["O", 0.8276, 0.7743, 0.8244], ["Ga", 0.1757, 0.3475, 0.666], ["Si", 0.2049, 0.2816, 0.752], ["O", 0.5263, 0.5514, 0.7166], ["Si", 0.4162, 0.0157, 0.7863], ["N", 0.6709, 0.3211, 0.628], ["Si", 0.4387, 0.7918, 0.7984], ["O", 0.5232, 0.0169, 0.9668], ["O", 0.1217, 0.0289, 0.9167], ["Si", 0.8405, 0.0336, 0.8802], ["Si", 0.3524, 0.2485, 0.7964], ["Ga", 0.6696, 0.4886, 0.6414], ["N", 0.2359, 0.3089, 0.7879], ["Si", 0.6012, 0.7149, 0.7048], ["O", 0.5815, 0.1426, 0.7828], ["Si", 0.4382, 0.8513, 0.7299], ["O", 0.2832, 0.7091, 0.7227], ["O", 0.3453, 0.662, 0.6288], ["O", 0.0303, 0.4158, 0.803], ["O", 0.0086, 0.4709, 0.7262], ["O", 0.9757, 0.4608, 0.9672], ["O", 0.7039, 0.5203, 0.6788], ["Si", 0.8466, 0.4428, 0.7344], ["O", 0.4873, 0.2044, 0.6813], ["N", 0.1941, 0.0182, 0.6767], ["N", 0.3122, 0.307, 0.6822], ["N", 0.4077, 0.631, 0.901], ["Ga", 0.8158, 0.9863, 0.9468], ["O", 0.6795, 0.1375, 0.674], ["O", 0.3521, 0.9116, 0.9235], ["O", 0.0152, 0.1143, 0.875], ["N", 0.1803, 0.5138, 0.678], ["O", 0.4864, 0.01, 0.7164], ["Si", 0.7584, 0.2429, 0.9048], ["Ga", 0.2074, 0.4464, 0.8148], ["O", 0.6398, 0.8177, 0.625], ["Si", 0.2387, 0.7522, 0.9393], ["O", 0.7728, 0.7738, 0.7021], ["O", 0.8293, 0.6176, 0.8645], ["Si", 0.7087, 0.473, 0.8813], ["Si", 0.6924, 0.8058, 0.8311], ["O", 0.5226, 0.7074, 0.6741], ["O", 0.1436, 0.8593, 0.6259], ["O", 0.7676, 0.9449, 0.8514], ["Si", 0.1895, 0.6201, 0.6508], ["Si", 0.1286, 0.8528, 0.6609], ["O", 0.0159, 0.9925, 0.9654], ["Si", 0.341, 0.1775, 0.6653], ["O", 0.8137, 0.642, 0.9652], ["Si", 0.2944, 0.8834, 0.8474], ["N", 0.8141, 0.1615, 0.6259], ["Si", 0.4032, 0.2124, 0.8605], ["Ga", 0.9344, 0.1109, 0.6431], ["O", 0.6687, 0.3585, 0.9647], ["Si", 0.5135, 0.6729, 0.6404], ["Si", 0.6763, 0.5026, 0.9503], ["O", 0.3355, 0.2239, 0.8306], ["O", 0.7631, 0.1311, 0.8825], ["Si", 0.9362, 0.7156, 0.838], ["N", 0.3348, 0.1196, 0.9583], ["O", 0.5206, 0.0257, 0.6263], ["O", 0.8219, 0.6523, 0.625], ["O", 0.7101, 0.2964, 0.7192], ["N", 0.8549, 0.1558, 0.9657], ["O", 0.1385, 0.3475, 0.9649], ["N", 0.1453, 0.8238, 0.96], ["Si", 0.3756, 0.4026, 0.7142], ["O", 0.3206, 0.702, 0.9636], ["O", 0.5684, 0.817, 0.7255], ["Si", 0.5923, 0.1644, 0.6996], ["O", 0.5508, 0.6825, 0.8488], ["O", 0.3799, 0.0484, 0.8612], ["O", 0.5963, 0.1696, 0.9203], ["O", 0.0787, 0.1281, 0.7381], ["O", 0.7535, 0.3518, 0.8197], ["O", 0.0557, 0.5387, 0.6278], ["Si", 0.1552, 0.9875, 0.9481], ["Si", 0.9089, 0.4587, 0.8025], ["N", 0.8119, 0.419, 0.77], ["O", 0.3444, 0.1822, 0.6299], ["O", 0.9792, 0.9887, 0.6259], ["O", 0.1368, 0.3071, 0.6273], ["O", 0.9589, 0.6222, 0.8133], ["N", 0.2364, 0.425, 0.7287], ["O", 0.1131, 0.824, 0.8478], ["O", 0.2231, 0.7702, 0.6656], ["O", 0.1593, 0.3136, 0.9129], ["O", 0.5266, 0.5044, 0.9624], ["Ga", 0.1981, 0.4894, 0.8969], ["O", 0.3579, 0.2863, 0.7388], ["Si", 0.3977, 0.6536, 0.8641], ["Si", 0.8293, 0.6576, 0.6948], ["Si", 0.6695, 0.1673, 0.6398], ["O", 0.8558, 0.5937, 0.7243], ["O", 0.3103, 0.2291, 0.8857], ["O", 0.3567, 0.7861, 0.8622], ["Si", 0.6581, 0.3155, 0.7899], ["Ga", 0.5162, 0.5661, 0.9144], ["N", 0.3705, 0.8964, 0.8135], ["Ga", 0.1099, 0.0984, 0.7011], ["O", 0.8053, 0.9407, 0.9097], ["O", 0.916, 0.3098, 0.921], ["O", 0.3134, 0.0854, 0.7825]]}, "definitions": "The barrier for holes is the channel's valence edge less the insulator's, and that for electrons is the insulator's conduction edge less the channel's. By our own rule, the glass's valence edge passes over one filled level for every 20 anions, which in oxides usually puts it 0.2 to 0.7 eV under the highest, and with nitrogen can put it further. Its conduction edge passes over up to as many empty levels that are spread over fewer than ten atoms.", "run_times": ["r²SCAN and HSE06 on the channel's crystal (8 atoms): 8 s on 16 vCPUs (Intel Xeon).", "melt, quench and vibrations of the glass with PET-MAD, 6 runs (120 atoms): 1,147 to 1,505 s each on 4 vCPUs (Intel Xeon).", "r²SCAN relaxation of the glass in the DFT code, 6 runs (120 atoms): 167 to 395 s each on 16 vCPUs (AMD EPYC).", "levels of the glass in the DFT code, once with HSE06 and twice with dielectric-dependent PBE0, 6 runs (120 atoms): 233 to 493 s each on 16 vCPUs (AMD EPYC, Intel Xeon).", "melt and quench of the insulator on the channel with PET-MAD, 10 runs (288 atoms): 742 to 2,166 s each on 16 vCPUs (AMD EPYC, Intel Xeon).", "r²SCAN relaxation of the stack in the DFT code, 10 runs (384 atoms): 125 to 421 s each on 16 vCPUs (AMD EPYC, Intel Xeon)."]}